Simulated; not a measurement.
{"formula": "TiH2Se2", "space_group": "C2/m", "property": "orbital make-up of the electronic states", "method": {"name": "r²SCAN+rVV10, with Löwdin's projections of the states", "program": "our DFT code", "known_error": "In our tests on 61 crystals, our DFT code and VASP agreed within 0.05 eV on a centre and 1 point on a share nine times in ten, but another choice of orbitals often changes a share by 10 to 60% of itself, and typically moves a centre by 0.1 eV, or by 0.3 for an early metal's d and 0.7 for a metal's p."}, "notes": ["Our DFT code projects the states on free atoms' orbitals, made orthogonal by Löwdin's method, and our own script averages over energy, so counts and shares are approximate.", "A shell's centre is the mean energy of the middle 80% of its filled states, over all its element's atoms, and its marks are the means around their 10% and 90% points. Its count includes its share of the bonds, so a formally empty shell has one too.", "Energies are from the Fermi level, and states are counted down to −12 eV, or −17 for Ti 3d and Se 4p. A shell may have gaps between its marks, so its centre is a mean and needn't be a level. Weight in a distant band can pull a mark far out, and the centre too.", "Densities of states are of both spins, and are converged to about 5%, except beside narrow peaks and in dips. Those at the Fermi level are averaged over about 0.1 eV, so beside a steep edge they take in its tail.", "The rest of the states lies in shells that aren't named, such as most elements' outer s, or in no orbital, as between the atoms. Most metals' empty p shells aren't projected on, so their neighbours' counts and shares take in part of that weight.", "These states are calculated without spin–orbit coupling, which would split Se 4p."], "values": {"filled_shells": {"Ti 3d": {"electrons_per_atom": 2.7, "centre_eV": -3.06, "lower_mark_eV": null, "upper_mark_eV": -1.5}, "H 1s": {"electrons_per_atom": 1.0, "centre_eV": -5.54, "lower_mark_eV": -5.9, "upper_mark_eV": -4.9}, "Se 4p": {"electrons_per_atom": 4.5, "centre_eV": -2.97, "lower_mark_eV": -4.6, "upper_mark_eV": -1.3}}, "states_at_the_fermi_level_per_eV_per_atom": 0.13, "mean_states_per_eV_per_atom_in_ranges_from_the_fermi_level": {"−1.5 to 0 eV": 0.21, "−0.3 to 0 eV": 0.049, "0 to 0.3 eV": 0.27, "0 to 1.5 eV": 0.58}, "shares_at_the_fermi_level_percent": {"Ti 3d": 73, "Se 4p": 23, "the rest": 4}, "states_at_the_fermi_level_per_eV_per_atom_of_its_element": {"Ti 3d": 0.47, "H 1s": 0.0, "Se 4p": 0.074}}, "structure": {"cell": {"a": 6.127, "b": 3.538, "c": 8.828, "beta": 90.8}, "sites": [["Ti", "2a", 0, 0, 0], ["H", "4i", 0.0453, 0, 0.5286], ["Se", "4i", 0.33, 0, 0.8273]], "relaxed_in": "r²SCAN+rVV10", "starting_structure": "a calculated one from the Alexandria database"}, "ground_state": {"method": "r²SCAN+rVV10", "program": "our DFT code", "energy_above_hull_meV_per_atom": 23, "magnetic_order": "none"}, "notes_on_the_results": {"notes": ["Part of Ti 3d lies far down, among the s bands, which pull its lower mark down to −7.2 eV, so that isn't given as a value.", "Within 1.5 eV of the Fermi level the density of states, per eV and atom and averaged over about 0.1 eV, is highest (1.73) at +1.35 eV. Within 1.5 eV of the Fermi level it is lowest (0.043) at −0.20 eV."]}, "run_times": {"this_property": ["Our DFT code, r²SCAN+rVV10 single point with density of states (5 atoms, 576 k-points, 3,528-point k-mesh for the density of states): 21 s on 16 vCPUs (Intel Xeon)."]}}